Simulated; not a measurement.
{"formula": "Cs2VSe3", "space_group": "Cmcm", "property": "refractive index and optical absorption", "method": {"name": "r²SCAN+rVV10 by independent particles, moved to HSE06's gap, without excitons, local fields, phonons or spin–orbit coupling", "program": "dft", "known_error": "We have no test on magnets, and in our tests on 54 other crystals with direct gaps over 1.2 eV, it missed the refractive index measured below the gap by 3% on average."}, "notes": ["In a magnet one shift for all transitions is crude, and those within an ion's own shell, which colour many such crystals, are missing.", "HSE06 can open a false gap in a magnetic chalcogenide, pnictide or intermetallic compound of V, Cr, Fe, Co or Ni that is really a metal, or make a real gap far too wide: in one of our tests three times the measured one.", "The onsets share the error of HSE06's gap. In our tests on 44 magnetic insulators of 3d metals, HSE06 missed the measured gap, mostly an edge of absorption, by 0.7 eV on average, and was usually too wide.", "Coordinates of k are in the reciprocal axes of the conventional cell.", "The remaining notes are on the crystal's structure and ground state.", "Without a U, the gap in r²SCAN+rVV10 of a compound with moments on an open d shell can be several times too narrow.", "r²SCAN+rVV10 can choose the wrong magnetic order, or give one to a crystal that really has none."], "caution": "Some of these results are doubtful; see the notes after them.", "structure": {"cell": {"a": 12.595, "b": 9.411, "c": 6.786}, "sites": [["Cs", "8g", 0.1556, 0.1666, 0.25], ["V", "4c", 0, 0.5851, 0.25], ["Se", "4c", 0, 0.8295, 0.25], ["Se", "8e", 0.3717, 0, 0]], "relaxed_in": "r²SCAN+rVV10", "starting_structure": "a calculated one from the Open Quantum Materials Database"}, "values": {"refractive_index_at_long_wavelengths": 2.46, "electronic_permittivity": 6.08, "refractive_index_at_589_nm": 2.62, "refractive_index_at_589_nm_by_polarisation": {"along a": 2.55, "along b": 2.79, "along c": 2.54}, "birefringence_at_long_wavelengths": 0.421, "birefringence_at_589_nm": 0.253, "abbe_number": null, "onset_of_direct_absorption_at_1_per_μm_eV": 1.51, "onset_above_band_gap_eV": 0.12, "onset_of_direct_absorption_at_10_per_μm_eV": 1.6, "direct_absorption_at_589_nm_per_μm": 7.7, "efficiency_of_an_ideal_solar_cell_0.5_μm_thick_by_direct_absorption_percent": 29.2}, "ground_state": {"method": "r²SCAN+rVV10", "program": "dft", "energy_above_hull_meV_per_atom": 22, "magnetic_order": "ferromagnetic", "kind_of_order_is_decided_in_this_method": false}, "notes_on_the_results": {"notes": ["Every transition is moved up by 0.45 eV, which makes the least direct gap 1.42 eV, as in HSE06. The band gap in HSE06 is 1.38 eV, and without phonons nothing is absorbed between the two.", "The transition across r²SCAN+rVV10's least direct gap, at the zone-boundary point k = (1, 0, 0), is weak: its Kane energy 2|p|²/m is 0.02 eV, as a mean over polarisations (0.00 along a, 0.06 along b and 0.00 along c). The first transition at that point whose mean Kane energy is 1 eV or more lies 0.16 eV higher.", "Some polarisation reaches 1 per μm at 1.49 eV, and at 1.79 eV all of them do, a spread of 0.30 eV. By axis, it is first reached at 1.79 eV along a, 1.49 eV along b and 1.51 eV along c.", "Up to 8 eV, the mean ε₂, smoothed by 0.1 eV, has 6 peaks, of which the lowest in energy and the most prominent are 3.3 at 1.7 eV, 4.5 at 3.2 eV, 4.3 at 4.8 eV and 5.0 at 6.2 eV.", "Light of 589 nm lies above the direct gap, so the index there is the real part of a complex one, which we haven't tested and which can change fast with the wavelength. The mean index rises by 0.1201 from 656 to 486 nm, for an Abbe number of 13.5, which doesn't count, since the crystal absorbs at or near those wavelengths.", "Sunlight (AM1.5G) offers 33.5 mA/cm² above the band gap of 1.38 eV, of which a film 500 nm thick on a mirror, with no reflection at its front, absorbs 29.3. With only the radiative loss of a perfect absorber with that gap, a film's efficiency would be 29.2%.", "The remaining notes are on the crystal's structure and ground state.", "Another structure of this formula, one built by analogy with a form of CsRbVSe₃, in space group C2/m, lies 7 meV per atom below the crystal.", "The magnetic order is undecided, since the lowest states are too close to rank with confidence.", "The gap depends on the order: in r²SCAN+rVV10 and on the same k-points, another state, with opposed spins and no net moment, has a gap that is 0.05 eV wider."]}, "run_times": {"this_property": ["HSE06 single point with band energies, 2 runs (12 atoms, 3×3×3 k-mesh, bands at 7 k-points, spin-polarised): 93 s to 1.7 min each on 16 vCPUs (Intel Xeon).", "PBEsol+U single point, 2 runs (12 atoms, 8 k-points, spin-polarised): 9 to 12 s each on 4 vCPUs (Intel Xeon).", "PBEsol+U search for the lowest filling of the orbitals (12 atoms, 8 k-points, spin-polarised, light settings): 75 s on 4 vCPUs (Intel Xeon).", "r²SCAN+rVV10 single point with independent-particle optics (12 atoms, 96 k-points, 48-point k-mesh for the optics, 160 bands, k·p interpolation between the k-points, spin-polarised): 77 s on 16 vCPUs (Intel Xeon).", "r²SCAN+rVV10 single point with independent-particle optics (12 atoms, 96 k-points, 1 k-point for the optics, 31 empty bands, spin-polarised): 29 s on 16 vCPUs (AMD EPYC).", "Together these used 87 vCPU-minutes."]}}